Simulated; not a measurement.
{"formula": "MgCd7Te8", "space_group": "F-43m", "property": "core-level binding energy in X-ray photoemission", "of": {"line": "Te 3d5/2"}, "method": {"name": "HSE06 without the valence electrons' spin–orbit coupling, with a core electron taken out of one atom in a supercell of 64 atoms, and the valence electrons relaxed (ΔSCF)", "program": "dft", "known_error": "In our tests without moments, this calculation in HSE06 put 15 measured lines of elements past Ti too low by 0.4 to 2.8 eV, so only differences between one element's crystals should be set against measurements."}, "notes": ["The hole leaves the supercell charged. The DFT code adds 0.22 eV for its periodic images, with the electrons' permittivity of 7.1 that it gives in r²SCAN.", "Counted from the valence band's top, an energy tells as much of that top as of the atom's charge, and a spectrum that is counted from the Fermi level would lie higher.", "If the valence band's top is mainly of the p states of Te, spin–orbit coupling would raise it, and the energy with it, by tenths of an eV.", "The sites of Te are numbered as the structure lists them, and a value without a site is the mean over its atoms.", "The energies are the calculation's own, with no measured line to set their scale. In the supercell, the DFT code's search for a lower state of the electrons was off. Satellites, vibrations and surfaces are left out.", "The remaining notes are on the crystal's structure and ground state.", "The gap in r²SCAN+rVV10 is typically 20 to 30% too narrow, by our tests.", "With spin–orbit coupling a gap in r²SCAN+rVV10 is usually too narrow, so it needn't be nearer the real one than the gap without."], "caution": "The crystal's structure or ground state is in some doubt; see the notes after the results.", "structure": {"cell": {"a": 13.013}, "sites": [["Mg", "4a", 0, 0, 0], ["Cd", "4b", 0.5, 0.5, 0.5], ["Cd", "24g", 0.0007, 0.25, 0.25], ["Te", "16e", 0.1236, 0.1236, 0.1236], ["Te", "16e", 0.625, 0.625, 0.625]], "relaxed_in": "r²SCAN+rVV10", "starting_structure": "an ordered model of a disordered alloy, made by putting other elements into a structure from the Materials Project or the Crystallography Open Database and relaxing it with the learned potential PET-OMat"}, "values": {"binding_energy_from_the_valence_band_top_eV": 568.77, "binding_energy_from_the_valence_band_top_by_site_eV": {"Te1": 568.78, "Te2": 568.75}, "counted_from": "the valence band's top"}, "ground_state": {"method": "r²SCAN+rVV10", "program": "dft", "energy_above_hull_meV_per_atom": 1, "magnetic_order": "none"}, "notes_on_the_results": {"notes": ["The same calculation in plain r²SCAN gives a mean of 571.69 eV. Part of that difference is the core's own, and alike in all of the element's crystals.", "The remaining notes are on the crystal's structure and ground state.", "The ground state's band edges weren't searched for again with spin–orbit coupling, so its gap with that may be too wide."]}, "run_times": {"this_property": ["HSE06 single point (16 atoms, 16 k-points): 29 s on 16 vCPUs (AMD EPYC).", "r²SCAN DFPT permittivity and Born charges with their ground state (16 atoms, 4×4×4 k-mesh, further k-points of its own for the field's response): 46 s on 16 vCPUs (AMD EPYC).", "pydefect, image-charge correction: 2 s on 4 vCPUs (AMD EPYC).", "HSE06 ΔSCF core-level binding energy from a ground state and a spin-polarised core-hole run, 2 runs (64 atoms, 4 k-points): 38 to 50 min each on 32 vCPUs (Intel Xeon).", "r²SCAN+rVV10 single point (16 atoms, 16 k-points): 14 s on 4 vCPUs (AMD EPYC).", "r²SCAN single point (16 atoms, 16 k-points): 9 s on 4 vCPUs (AMD EPYC).", "r²SCAN ΔSCF core-level binding energy from a ground state and a spin-polarised core-hole run, 2 runs (64 atoms, 4 k-points): 1.8 to 1.9 min each on 16 vCPUs (AMD EPYC).", "Together these used 48 vCPU-hours."]}}